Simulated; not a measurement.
{"formula": "Y2IrP", "space_group": "Amm2", "property": "optical response and colour of a metal", "method": {"name": "r²SCAN", "program": "dft", "known_error": "In our tests on 21 metals, its reflectance near 633 nm missed the measured one by 4 percentage points in the median, but by 19 to 28 in copper, TiN and AuAl₂, and in an earlier test by 38 in VN."}, "notes": ["The spectrum is that of independent particles, without local fields or spin–orbit coupling. The free electrons' damping isn't calculated, but taken as 0.1 eV. The transitions between bands are smeared by 0.1 eV, and their lifetimes, which would smooth peaks and dips, are left out.", "A reflectance is a flat surface's at normal incidence, and the colour is that of its mirror reflection in daylight. They and ε are means over polarisations. The film is free-standing and has that mean ε, and the sunlight is AM1.5G. The sphere is far smaller than the wavelength, and a value for a range is a mean over photon energy. The dip is the lowest clear local minimum from 390 to 750 nm, and its place is only rough.", "The lowest plasmon is taken as the first energy at which ε₁ rises through zero with an ε₂ under 2, or under 5 if that zero is sharp. The strongest peak of energy loss can lie far higher. Over 8 eV ε₁ often grazes zero, so the plasmon can be many eV wide, and another zero could have counted. Its energy hasn't been tested against measurement."], "values": {"unscreened_plasma_energy_of_free_electrons_eV": 2.57, "least_unscreened_plasma_energy_over_polarisations_eV": 1.25, "polarisation_of_plasmon_and_onset": "along b", "lowest_plasmon_eV": 15.15, "interband_onset_eV": null, "reflectance_percent": {"450 nm": 49, "550 nm": 51, "633 nm": 45, "650 nm": 44}, "permittivity_at_633_nm": {"ε1": 15, "ε2": 16}, "dip_in_reflectance": {"wavelength_nm": 700, "reflectance_percent": 41}, "interband_ε2": {"0.5 eV": 17, "0.75 eV": 29, "1 eV": 31, "1.25 eV": 25, "1.5 eV": 16, "2 eV": 18, "3 eV": 15, "5 eV": 8.5}, "colour_CIELAB": {"L*": 76, "a*": -2, "b*": 1, "C*": 2}, "sunlight_absorbed_by_an_opaque_piece_percent": 50, "daylight_through_a_10_nm_film_percent": 22, "width_of_hyperbolic_range_eV": 0.02, "absorption_of_a_small_sphere_in_water_um2_per_um3": {"400 to 700 nm": 12, "700 to 1350 nm": 5.8}, "mean_interband_ε2_from_800_to_2500_nm": 25}, "structure": {"cell": {"a": 4.154, "b": 3.855, "c": 10.511}, "sites": [["Y", "2a", 0, 0, 0], ["Y", "2b", 0.5, 0, 0.2782], ["Ir", "2a", 0, 0, 0.7225], ["P", "2b", 0.5, 0, 0.5614]], "relaxed_in": "r²SCAN", "starting_structure": "a calculated one from the Alexandria database"}, "ground_state": {"method": "r²SCAN", "program": "dft", "energy_above_hull_meV_per_atom": 104, "magnetic_order": "none"}, "notes_on_the_results": {"notes": ["The free electrons' plasma energy is 2.57 eV (2.7 along a, 3.4 along b and 1.2 along c). The plasmon is given for light polarised along b, where the crystal conducts best. That polarisation's ε₁ first rises through zero at 0.63 eV, but with an ε₂ of 33 that is too damped to count as a plasmon. The lowest zero that is sharp, or has little loss, is the plasmon at 15.15 eV.", "Up to 8 eV, the mean ε₂ of the transitions between bands has local peaks of 30 at 1.0 eV and 22 at 2.2 eV. For light polarised along b, the ε₂ of the transitions between bands is already over 1 at 0.3 eV, the lowest energy that is looked at, so no onset is given. A clear window, in which it stays under 1 just above the plasmon, is looked for only where the plasmon lies under 5 eV.", "At 633 nm, depending on the polarisation, it reflects 48% along a, 39% along b and 49% along c, a contrast of 9 points by the unrounded values.", "Between 0.5 and 5 eV, a small sphere of it in water absorbs with its most prominent peak at 1.60 eV, where its cross-section for each volume is 8.8 μm² per μm³ and ε is 0.05 + 13i for the polarisation that absorbs most. By 5 eV that cross-section has risen further, to 50. The sphere's plasmon needs ε₁ near −3.5 and a small ε₂.", "From 4.27 eV to 5.30 eV, ε₁ is negative for one polarisation and positive for another, and that is the widest of several such stretches. But to count as hyperbolic it has to be larger in size than ε₂ in both, and no such range is 0.05 eV wide. Within that stretch it comes nearest at 4.64 eV, where ε is −0.83 + 8.6i along a, 3.1 + 6.8i along b and 0.00 + 8.8i along c."]}, "run_times": {"this_property": ["r²SCAN single point with independent-particle optics (4 atoms, 672 k-points, 336-point k-mesh for the optics, 63 bands, k·p interpolation between the k-points): 99 s on 4 vCPUs (Intel Xeon)."]}}